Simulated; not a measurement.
{"formula": "Ca2Au4Ga3Al", "space_group": "P-4m2", "property": "optical response and colour of a metal", "method": {"name": "r²SCAN", "program": "dft", "known_error": "In our tests on 21 metals, its reflectance near 633 nm missed the measured one by 4 percentage points in the median, but by 19 to 28 in copper, TiN and AuAl₂, and in an earlier test by 38 in VN."}, "notes": ["The spectrum is that of independent particles, without local fields or spin–orbit coupling. The free electrons' damping isn't calculated, but taken as 0.1 eV. The transitions between bands are smeared by 0.1 eV, and their lifetimes, which would smooth peaks and dips, are left out.", "A reflectance is a flat surface's at normal incidence, and the colour is that of its mirror reflection in daylight. They and ε are means over polarisations. The film is free-standing and has that mean ε, and the sunlight is AM1.5G. The sphere is far smaller than the wavelength, and a value for a range is a mean over photon energy. The dip is the lowest clear local minimum from 390 to 750 nm, and its place is only rough.", "r²SCAN puts the filled d bands of Au too high, so any transitions from them begin too low, in a true metal by some tenths of an eV.", "The lowest plasmon is taken as the first energy at which ε₁ rises through zero with an ε₂ under 2, or under 5 if that zero is sharp. The strongest peak of energy loss can lie far higher. Over 8 eV ε₁ often grazes zero, so the plasmon can be many eV wide, and another zero could have counted. Its energy hasn't been tested against measurement."], "structure": {"cell": {"a": 4.349, "c": 10.681}, "sites": [["Ca", "2g", 0, 0.5, 0.2473], ["Au", "1a", 0, 0, 0], ["Au", "1b", 0.5, 0.5, 0], ["Au", "2g", 0, 0.5, 0.6325], ["Ga", "1c", 0.5, 0.5, 0.5], ["Ga", "2g", 0, 0.5, 0.8681], ["Al", "1d", 0, 0, 0.5]], "relaxed_in": "r²SCAN", "starting_structure": "a calculated one from the Alexandria database"}, "values": {"unscreened_plasma_energy_of_free_electrons_eV": 5.38, "least_unscreened_plasma_energy_over_polarisations_eV": 3.32, "polarisation_of_plasmon_and_onset": "across c", "lowest_plasmon_eV": 11.19, "interband_onset_eV": null, "reflectance_percent": {"450 nm": 66, "550 nm": 69, "633 nm": 62, "650 nm": 62}, "permittivity_at_633_nm": {"ε1": -8.0, "ε2": 18}, "dip_in_reflectance": {"wavelength_nm": 630, "reflectance_percent": 62}, "interband_ε2": {"0.5 eV": 111, "0.75 eV": 61, "1 eV": 32, "1.25 eV": 22, "1.5 eV": 15, "2 eV": 18, "3 eV": 5.7, "5 eV": 5.7}, "plasmonic_quality_−ε1/ε2_at_633_nm": 0.45, "colour_CIELAB": {"L*": 86, "a*": -6, "b*": 1, "C*": 6}, "sunlight_absorbed_by_an_opaque_piece_percent": 29, "daylight_through_a_10_nm_film_percent": 25, "width_of_hyperbolic_range_eV": 0.0, "absorption_of_a_small_sphere_in_water_um2_per_um3": {"400 to 700 nm": 24, "700 to 1350 nm": 5.0}, "mean_interband_ε2_from_800_to_2500_nm": 42}, "ground_state": {"method": "r²SCAN", "program": "dft", "energy_above_hull_meV_per_atom": 2, "magnetic_order": "none"}, "notes_on_the_results": {"notes": ["The free electrons' plasma energy is 5.38 eV (6.1 across c and 3.3 along c). The plasmon is given for light polarised across c, where the crystal conducts best. With the transitions between bands, the lowest plasmon lies at 11.19 eV, where that polarisation's ε₁ rises through zero and ε₂, with the free electrons' part, is 1.3.", "For light polarised across c, the ε₂ of the transitions between bands is already over 1 at 0.3 eV, the lowest energy that is looked at, so no onset is given. A clear window, in which it stays under 1 just above the plasmon, is looked for only where the plasmon lies under 5 eV.", "At 633 nm, by axis, ε is −4.8 + 18i across c and −14 + 17i along c. Depending on the polarisation, it reflects 58% across c and 71% along c, a contrast of 13 points.", "The absorption of a small sphere of it in water has no strong, clear peak between 0.5 and 5 eV, but rises to 75 μm² per μm³ by 5 eV. The sphere's plasmon needs ε₁ near −3.5 and a small ε₂.", "From 5.00 eV to 5.15 eV, ε₁ is negative for one polarisation and positive for another, and that is the widest of several such stretches. But to count as hyperbolic it has to be larger in size than ε₂ in both, and no such range is 0.05 eV wide. Within that stretch it comes nearest at 5.08 eV, where ε is −1.1 + 5.5i across c and 0.18 + 6.5i along c."]}, "run_times": {"this_property": ["r²SCAN single point with independent-particle optics (10 atoms, 294 k-points, 147-point k-mesh for the optics, 142 bands, k·p interpolation between the k-points): 88 s on 4 vCPUs (AMD EPYC)."]}}